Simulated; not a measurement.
{"formula": "Sn3N4", "space_group": "Fd-3m", "property": "point defect", "of": {"defect": "N on Sn's site", "site": ["Sn", "8a", 0.125, 0.125, 0.125]}, "method": {"name": "DD-RSH-CAM supercell at one k-point, with the atoms held where r²SCAN left them after a search in PBEsol, and corrected for its size", "program": "VASP 6.6.1, with our DFT code for the band gap and the permittivities, and pydefect 0.10.1 for the correction"}, "notes": ["VASP then ran DD-RSH-CAM on three of the defect's structures and on the perfect cell, with the atoms held. Those are the states that were stable in r²SCAN or might become so, and the hybrid hasn't tested any other charge. The valence-band top is the perfect cell's highest level, moved by r²SCAN's step from its k-point to the true top, and the gap of 1.7 eV is DD-RSH-CAM's by our DFT code. These values leave out spin–orbit coupling, which hardly changes the ground state's gap. DD-RSH-CAM's share of exact exchange falls from 100% at short range to 14% at long range, which is the inverse of the crystal's electronic permittivity, and is half way between at 0.3 Å.", "Only the nearest neighbours are listed, so longer bonds may be left out.", "A shallow level's depth isn't the hybrid's own, since the model takes its mass and permittivity from the study in r²SCAN."], "caution": "Some of these results are doubtful; see the notes after them.", "structure": {"origin_choice": 2, "cell": {"a": 9.037}, "sites": [["Sn", "8a", 0.125, 0.125, 0.125], ["Sn", "16d", 0.5, 0.5, 0.5], ["N", "32e", 0.259, 0.259, 0.259]], "relaxed_in": "r²SCAN", "starting_structure": "a calculated one from the Materials Project"}, "values": {"host_band_gap_eV": 1.66, "stable_charges": [1, 0], "further_charges_may_be_stable": true, "transition_levels": [{"charges": "+1/0", "above_valence_band_eV": 1.66, "below_conduction_band_eV": 0.0, "kind": "shallow donor"}]}, "ground_state": {"method": "r²SCAN", "program": "our DFT code", "energy_above_hull_meV_per_atom": 89, "magnetic_order": "none"}, "notes_on_the_results": {"notes": ["Charges from +1 to −1 were calculated, in a supercell of 84 atoms whose images lie 11.1 Å apart. There, at one mean-value k-point, away from Γ, VASP relaxed eleven defect structures with PBEsol, and then, with r²SCAN, the best at each charge that the defect held. A relaxation stops, often at its first step in the second functional, once it is predicted to gain under 4 meV more in the first or 8 meV in the second, and that gain is counted. One that runs out of steps may have up to 50 meV left. The size correction (after Kumagai and Oba) uses a static permittivity of 15.4. Of two sites it is on the one that is lowest at a charge of +1, by 0.66 eV in PBEsol. Its other charges were started only there, and on another site its levels may differ.", "As the Fermi level rises through the gap, the defect's charge seems to go from +1 to 0. (+1/0) is shallow: no deeper state of its electron was found, and a hydrogen-like model with a calculated band mass of 0.13 free-electron masses binds it by under 0.01 eV. No negative state was found to be stable in the gap (though the crossing (+1/−1) lies only 0.36 eV inside the conduction band).", "Counting from the valence-band top, the study from r²SCAN's energies, in HSE06's gap of 1.6 eV, has (+1/0) shallow, under 0.01 eV from the conduction-band bottom by a hydrogen-like model.", "At a charge of +1, it has 2 N at 1.19 Å, where Sn had 4 N at 2.10 Å (of which 2 N are now 2.86 to 2.90 Å away), and lies 0.9 Å off the site.", "At a charge of +1, DD-RSH-CAM leaves a force of 2.3 eV/Å, net of any in the perfect cell, on an atom, so that state might gain up to some tenths of an eV by relaxing.", "The study in r²SCAN has these doubts, which the hybrid hasn't tested. A separate search, for the crystal's doping limits, found this defect lower, with a formation energy at the valence-band top of 3.32 eV at a charge of +2, though perhaps on another site. So a stable charge or a level may be missing or wrong here.", "The remaining notes are on the crystal's structure and ground state.", "At its size, the gap in r²SCAN is typically 20 to 40% too narrow, by our tests, and can be under half the real one."], "on_the_method": {"known_error": "This sort of defect wasn't checked systematically, but donors' levels deeper than 0.1 eV were 0.4 eV from measured ones on average, and anion vacancies' 0.2 eV."}}, "run_times": {"this_property": ["Our DFT code, r²SCAN DFPT permittivity and Born charges with their ground state (14 atoms, 5×5×5 k-mesh, 7×7×7 k-mesh for the density and further k-points of its own for the field's response): 28 s on 4 vCPUs (AMD EPYC 9R05).", "Our DFT code, RPA@r²SCAN dielectric matrix at one q-point with its ground state (14 atoms, 4 k-points, 770 empty bands, 150 eV screening cutoff): 9 s on 16 vCPUs (Intel Xeon).", "Our DFT code, DD-RSH-CAM single point (14 atoms, 5×5×5 k-mesh): 25 s on 16 vCPUs (AMD EPYC).", "Our DFT code, DD-RSH-CAM's screened stand-in single point with band energies (14 atoms, 5×5×5 k-mesh, bands at 1 k-point): 39 s on 16 vCPUs (AMD EPYC).", "Our DFT code, HSE06 single point with band energies (14 atoms, 5×5×5 k-mesh, bands at 1 k-point): 50 s on 16 vCPUs (AMD EPYC).", "Our DFT code, r²SCAN single point with band energies (14 atoms, 5×5×5 k-mesh, bands at 4 k-points): 6 s on 4 vCPUs (AMD EPYC).", "Our DFT code, r²SCAN DFPT Γ-point phonons, permittivity and Born charges with their ground state (14 atoms, 5×5×5 k-mesh, 7×7×7 k-mesh for the density and further k-points of its own for the field's response): 85 s on 4 vCPUs (AMD EPYC 9R45).", "pydefect, finite-size charge corrections, 12 runs: 2 to 3 s each on 4 vCPUs, summing to 29 s.", "Its runs, timed or not, include those on the perfect crystal, and the semilocal search for the defect's structures."]}}